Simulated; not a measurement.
{"step": "CO2* → CO* + O*", "covered_by": "O*, 12 in the cell, or 12.3 a nm²", "face": "CsCl-type RuSi(110)", "about": "Part of a network of reactions for the thermal atomic layer deposition of RuSi on itself. The slab was cut from the crystal at rev-vdW-DF2's lattice (a = 2.931 Å), and is 6.3 Å thick, with its lowest 50% of atoms held and Ru and Si outermost. In rev-vdW-DF2 it had the lowest surface energy of 8 endings of 5 low-index faces that aren't polar, each in its smallest cell, at chemical potentials midway between those of the film's equilibria with its two neighbouring solids. In rev-vdW-DF2's tests of this slab with Cl, CO and an adatom, a finer k-mesh than the energies' moved an energy of adsorption by up to 0.03 eV (1.5%), a wider cell (where the site was the same) by 0.02 eV (1.1%), and more held layers by 0.04 eV (2.2%), where the percentages are of those energies' mean size. The film is taken to be this form of the crystal, though it may grow in another, or be amorphous.", "method": "Plane-wave PAW DFT in our DFT code. rev-vdW-DF2 made the structures and vibrations, from starts that learned potentials proposed, and r²SCAN+rVV10, optB88-vdW and RPBE are single points on those structures. optB88-vdW is close kin to rev-vdW-DF2, so their agreement shows little. RPBE has no dispersion, so it binds large fragments too weakly, to the slab and to each other. A star marks what is adsorbed. Energies are electronic, with no zero-point energy unless they say so. PET-MAD ran with D3 dispersion. The slab is Ru32Si32, with its lowest 32 atoms held, in a cell of 0.97 nm² by 22.5 Å, with a dipole correction. Its k-mesh is 2×2 shifted for structures and 3×3 for energies, which are extrapolated from a Gaussian smearing of 0.2 eV. Each energy had a search for lower electronic states. rev-vdW-DF2's also tested for a magnet, and the other methods have spin only where it found one. In a bond or a structure the slab's atoms are marked (s) and the layer's (l), and z is from the slab's highest atom under the layer alone. Atoms count as bonded within 1.22 times the sum of their covalent radii plus 0.1 Å, and hollows of different stacking aren't told apart. Wavenumbers are with the slab held still, so by the reduced mass the stretch of a bond to one of its atoms is too low, by up to about half where that atom is much the lighter. The layer is held still too, so the stretch of a heavy atom's bond to one of its light atoms can be several times too low. The layer's copies are spectators, and whatever the equation names is added to them. Every structure has that same count, which stay whole on the slab but are arranged anew, and its energy is taken against the layer alone, as its own search arranged it, which needn't be the lowest way. What is added can squeeze the spectators into the rest of a small cell, which can cost more than on a wide face at this coverage. Only a metal atom that is added, bare or in a complex, may bond to spectators, and not if one of its ligands is their like. Any other bond to one counts as another species, and so as another step. Whether such a layer would form, or last at a process's temperature, isn't tested here. Each reactant and product is at its lowest found, in a cell of its own with the whole layer.", "the_layer_alone_in_rev-vdW-DF2": {"copies_by_their_bonds": {"O to 2 Si": 6, "O to 2 Ru and 1 Si": 4, "O to 1 Ru and 2 Si": 2}, "it_rebuilds_the_face": "It moves atoms of the slab by up to about 1.5 Å."}, "search": "The learned potential PET-MAD began 18 scans and 40 guesses with the bonds half made, tried tops in 80 further arrangements of the spectators, and refined the lowest. DFT tried 2 of its lowest paths, and a lower one may exist. Moves between sites, of the spectators too, are taken to be faster than the step.", "known_errors": ["Against 15 barriers of small molecules on Ru, Rh, Ir and NiAl, derived from measurements (three are those of functionals that match molecular beams, one of them RPBE), the mean absolute error was 0.41 eV (46% of the mean size) in rev-vdW-DF2, 0.50 (55%) in r²SCAN+rVV10, 0.35 (39%) in optB88-vdW and 0.16 (18%) in RPBE. On average rev-vdW-DF2 put the 7 from the gas 0.56 eV (77%) too low, the 5 splittings on the surface 0.29 eV (31%) too low and the 3 recombinations 0.28 eV (22%) too high. In rev-vdW-DF2, 29 differences between them of over 0.2 eV (0.87 on average) were 58% off, and 86% had the right sign. So rev-vdW-DF2 missed our pass mark (0.2 eV and 25%, with differences under 50% off and 85% right in sign). RPBE met it. Trends between faces are barely tested. No measured case had a halogen, a precursor or a large ligand, or was on Mo or a silicide.", "That check is of clean faces. Among spectators only two values were checked, water's binding among O on Ru and CO's barrier to burning among O on Rh (with 0.44 of a layer, against the measured 0.5), and the mean absolute error was 0.18 eV (20% of the mean size) in rev-vdW-DF2, 0.33 (37%) in r²SCAN+rVV10, 0.18 (21%) in optB88-vdW and 0.27 (30%) in RPBE. These are too few for a pass.", "A lower arrangement may exist. A fragment that is no step's reactant has seldom had such a start.", "Of 161 random states and tops on covered faces, a search twice as long from another seed found one lower by over 0.1 eV for 29 (18%), by 1.12 eV at most, and only a higher one for 25. It found one for 1 of the 2 that had none.", "In 14 random cases with no spin in the narrower cells, VASP's r²SCAN+rVV10 gave the saddles' heights over their two ends within 0.008 eV of this program's on average (1.0% of their mean size), and 0.04 eV at worst."], "outcome": "The top is a saddle that was converged on DFT's forces, with a negative curvature along its mode. DFT relaxations from its two sides gave the structures before and after it. Those could stop at 0.05 eV/Å, so either may be a shelf and no true minimum.", "top_above_the_reactants_eV": {"covered": {"r²SCAN+rVV10": 0.37, "optB88-vdW": 0.98, "RPBE": 1.47}, "clean": {"rev-vdW-DF2": 0.29, "r²SCAN+rVV10": 0.27, "optB88-vdW": 0.31, "RPBE": 0.81}}, "top_above_the_free_molecule_eV": {"covered": {"r²SCAN+rVV10": 0.07, "optB88-vdW": 0.66, "RPBE": 1.56, "signs": "agree"}, "clean": {"rev-vdW-DF2": 0.12, "r²SCAN+rVV10": 0.04, "optB88-vdW": 0.09, "RPBE": 0.89}}, "top_above_the_products_eV": {"clean": {"rev-vdW-DF2": 1.35, "r²SCAN+rVV10": 1.47, "optB88-vdW": 1.38, "RPBE": 1.33}}, "reaction_energy_eV": {"clean": {"rev-vdW-DF2": -1.07, "r²SCAN+rVV10": -1.2, "optB88-vdW": -1.07, "RPBE": -0.53}}, "rise_of_the_top_from_the_clean_face_eV": {"r²SCAN+rVV10": 0.03, "optB88-vdW": 0.57, "RPBE": 0.67, "signs": "too near zero to tell"}, "rates": {"about": "By transition-state theory, at kT/h over the highest in free energy of the top and the two sides, with no tunnelling, diffusion or count of equivalent paths. Where two fragments meet, a constant is per site, and is to be multiplied by both coverages. The adsorbate's atoms vibrate harmonically on a rigid slab, with imaginary modes and those under 50 cm⁻¹ raised to that, which understates the entropy of what is loosely bound. They leave out the layer's own vibrations and the entropy of its arrangements.", "°C": [200, 300, 400]}, "in_rev-vdW-DF2": {"apart": {"CO2*": "it lies clear of the slab", "CO*": "C to 1 Ru", "O*": "O to 2 Ru and 1 Si"}, "along_the_path": {"before": {"eV_against_the_top_on_the_structures_mesh": -0.63, "parting_O1–C2_Å": 1.34, "bonded": "O to 1 Si; C to 1 Ru"}, "top": {"eV_against_the_top_on_the_structures_mesh": 0.0, "parting_O1–C2_Å": 2.04, "bonded": "O to 1 Ru and 1 Si; C to 1 Ru"}, "after": {"eV_against_the_top_on_the_structures_mesh": -0.31, "parting_O1–C2_Å": 2.75, "bonded": "O to 2 Ru and 1 Si; C to 1 Ru"}}, "at_the_top": {"bonds_to_the_slab_Å": {"O1–Si(s)": [1.67], "O1–Ru(s)": [2.24], "C2–Ru(s)": [2.02]}, "own_bonds_Å": {"C2–O3": 1.15}, "bader_charge_e": -1.24, "bader_charges_e": {"O1": -1.22, "C2": 1.05, "O3": -1.07}, "work_function_eV": {"the_layer_alone": 5.44, "with_it": 5.61}, "wavenumbers_cm-1": "223i 103 159 257 288 402 422 655 1972", "to_the_nearest_spectators_Å": ["C2–O(l) 2.61", "C2–O(l) 2.68", "O1–O(l) 2.90"]}}, "notes_on_the_results": {"doubts": ["CO2*, with the layer, moves an atom of the slab by about 1.53 Å, so it doesn't simply lie on the face as that was cut.", "CO*, with the layer, moves an atom of the slab by about 2.1 Å, so it doesn't simply lie on the face as that was cut.", "O*, with the layer, moves an atom of the slab by about 2.07 Å, so it doesn't simply lie on the face as that was cut.", "The top, with the layer, moves an atom of the slab by about 2.1 Å, so it doesn't simply lie on the face as that was cut."]}, "run_times": ["a search for a fragment's layers with the learned potential PET-MAD (84 atoms): 2,364 s on 16 vCPUs (AMD EPYC).", "anneals by molecular dynamics, and relaxations with a learned potential, and not DFT (76 atoms): 105 s on one shared H100.", "relaxations with a learned potential, and not DFT (76 atoms): 3 s on one shared H100.", "rev-vdW-DF2 relaxation of a slab in our DFT code, 4 runs (76 atoms): 77 to 119 s each on 16 vCPUs (AMD EPYC).", "rev-vdW-DF2 single point on a slab in our DFT code, with a search for lower electronic states, 5 runs (76 to 79 atoms): 33 to 358 s each on 16 vCPUs (AMD EPYC, Intel Xeon).", "a search for a fragment's poses with the learned potential PET-MAD (67 atoms): 454 s on 16 vCPUs (AMD EPYC).", "a search for a step's saddles with the learned potential PET-MAD, 2 runs (67 to 79 atoms): 473 to 1,481 s each on 16 vCPUs (AMD EPYC).", "a search for a fragment's poses among spectators with the learned potential PET-MAD (79 atoms): 485 s on 16 vCPUs (AMD EPYC).", "rev-vdW-DF2 search for a saddle and its ends in our DFT code, with the learned potential PET-MAD choosing the steps (79 atoms): 628 s on 16 vCPUs (Intel Xeon).", "r²SCAN+rVV10 single point on a slab in our DFT code, with a search for lower electronic states, 3 runs (76 to 79 atoms): 122 to 252 s each on 16 vCPUs (AMD EPYC, Intel Xeon).", "optB88-vdW single point on a slab in our DFT code, with a search for lower electronic states, 3 runs (76 to 79 atoms): 45 to 51 s each on 16 vCPUs (AMD EPYC, Intel Xeon).", "RPBE single point on a slab in our DFT code, with a search for lower electronic states, 3 runs (76 to 79 atoms): 35 to 72 s each on 16 vCPUs (AMD EPYC, Intel Xeon).", "rev-vdW-DF2 force constants of an adsorbate by finite differences in our DFT code (79 atoms): 246 s on 16 vCPUs (Intel Xeon)."]}